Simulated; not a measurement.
{"property": "adsorption energy", "adsorbate": "InCl3", "adsorbate_name": "indium trichloride", "adsorbate_formula": "Cl3In", "surface": "TiN(111), with a full layer of NH in the places of the next N", "series": ["Adsorption of the compounds MCl3 on TiN(111), with a full layer of NH in the places of the next N, changing the central atom M"], "definition": "The energy of the slab with one adsorbate, less those of the relaxed clean slab and the free adsorbate, so that a negative one means binding. It has no zero-point, thermal or spin–orbit term.", "method": "Plane-wave PAW DFT, with a dipole correction and Gaussian smearing of 0.2 eV, extrapolated to none. r²SCAN+rVV10 relaxed the slabs at a cutoff of 570 eV with a shifted 2×2 mesh, and their energies are single points with a shifted 3×3 mesh. rev-vdW-DF2 and vdW-DF2 each relaxed the lowest structure and its references again, with no search of its own (so a looser form may be lower in it) and with the slab scaled to its own lattice, at 510 eV (570 for vdW-DF2). The free adsorbate is in a box, at Γ with 0.01 eV of smearing. The DFT code's cutoffs are the middle of a smooth edge, and its single points have its search for lower electronic states. The slab's runs have no spin.", "slab": "The slab was cut from the bulk crystal, with 7 atomic layers, of which 4 are Ti. The lowest 3 are held at the bulk's places. A held layer of O covers its back. Its cell has 48 Ti, 48 N, 12 H and 12 O, and one adsorbate on one side, which is 1.08 per nm².", "search": "The learned potential PET-MAD with D3 and another learned potential proposed poses from 208 starts and 48 further moves. DFT took a few steps in 11 trials, and went on to relax 5. The search was for the whole molecule, and didn't look for its reactions, whose products may lie much lower. Whichever whole structure was lowest was relaxed further, with a tolerance of 0.005 eV/Å. DFT also started from the structure that was found for AlCl3 on the same slab, with In in place of Al. Starts were put in contact, so a barrier may lie between the gas and a structure here.", "known_errors": "This sort of face wasn't checked against measurements. On others r²SCAN+rVV10 mostly bound small adsorbates too strongly, with mean errors of 23% for atoms, radicals and CO on bare metals, 31% for other molecules there and 41% on bare conducting compounds. Against the RPA on its own structures, on Cu, Ru, Mo and TiN, r²SCAN+rVV10 bound molecules more strongly by 0.42 eV on average (44%, in 38 cases), and atoms and radicals by 0.45 eV (12%, in 17). rev-vdW-DF2 did so by 21% and 13%. In 70 random cases, two searches that were at least as thorough as this one differed by over 0.05 eV in five (by up to 1.2 eV, or about 50%), and in a sixth only one of them found a minimum with the molecule whole. So a lower structure is missed in a few per cent or more. In 25 cases, 1.3 to 2 times the area moved the energy by 0.02 eV on average (1%), and 0.19 at most. On ten metallic faces two more held layers moved CO's and O's energies by 0.06 eV on average (2%), and by 0.13 at most.", "notes": ["The full, ordered layer is an idealised ending.", "The energies count from a single molecule, but its vapour can be largely dimers or larger clusters, from which it would bind less strongly."], "adsorption_energy_eV": {"r²SCAN+rVV10": -2.19, "rev-vdW-DF2": -1.9, "vdW-DF2": -1.58}, "agreement": "The 3 functionals agree on the sign. They span 0.61 eV, or 28% of r²SCAN+rVV10's value.", "in_r²SCAN+rVV10": {"geometry": {"about": "A bond here is a distance within 0.4 Å of the sum of two covalent radii, or 0.3 Å with H.", "binding": "Its In is bonded to 1 N of the surface. It accepts 6 hydrogen bonds. Within the slab 1 N–H bond opened and 1 N–H bond formed.", "bonds_to_the_surface": {"adsorbate In (which had bonds to 3 Cl) to surface N (which had bonds to 1 H and 3 Ti)": {"ang": [2.1], "bond_index_ICOBI": [0.65]}}, "hydrogen_bonds_ang": [{"surface N–H···Cl": 2.37}, {"surface N–H···Cl": 2.42}, {"surface N–H···Cl": 2.43}, {"surface N–H···Cl": 2.44}, {"surface N–H···Cl": 2.48}, {"surface N–H···Cl": 2.5}], "height_of_its_lowest_In_over_the_outermost_N_ang": 2.1, "its_most_changed_bonds_free_and_adsorbed_ang": {"In–Cl": [[2.298, 2.402], [2.298, 2.392], [2.298, 2.39]]}, "angles_free_and_adsorbed_deg": {"at its bonded In": [[120.0, 120.0, 120.0], [106.2, 107.8, 108.5]]}, "largest_move_in_the_slab_but_for_H_ang": {"N": 0.2}, "shortest_distance_to_its_periodic_images_ang": 7.13}, "parts_of_the_energy_eV": {"straining_the_slab": 1.1, "straining_the_adsorbate": 0.85, "joining_the_two_in_those_shapes": -4.14}, "rVV10's_term_within_the_whole_eV": -0.49, "bader_charges_e": {"net_on_the_adsorbate's_atoms": -0.21, "at_its_closest_bonds_before_and_after": {"adsorbate In (which had bonds to 3 Cl)": [1.62, 1.67], "surface N (which had bonds to 1 H and 3 Ti)": [-1.45, -1.56]}}, "dipole_of_the_free_adsorbate_debye": 0.0, "work_function_clean_and_covered_eV": [2.49, 5.04], "vibrations": {"about": "Harmonic and unscaled. The slab is fixed but for atoms bonded to the adsorbate (unless 6.5 or more times as heavy as their partner), so some modes are partly the slab's. The zero-point change is with all of it fixed. The adsorbed list has only modes with over 12% of their kinetic energy on the adsorbate, so it may lack the In–N stretching against the surface, in which mostly the slab's lighter atom moves. Modes against the surface are rough, and those under 100 cm⁻¹ aren't listed.", "free_per_cm": [392, 392, 344], "adsorbed_per_cm": [315, 310, 304, 151, 120, 111, 109, 101, 100], "change_of_zero_point_energy_on_adsorption_eV": 0.02}, "other_relaxed_structures": [{"binding": "Its In is bonded to 2 N of the surface. It accepts 4 hydrogen bonds.", "closest_bonds": ["adsorbate In (which had bonds to 3 Cl) to surface N (which had bonds to 1 H and 3 Ti), 2.37 Å", "adsorbate In (which had bonds to 3 Cl) to surface N (which had bonds to 1 H and 3 Ti), 2.41 Å"], "energy_from_the_same_zero_eV": -1.89}, {"binding": "Its In is bonded to 3 N of the surface, in a hollow with no atom of the next layer beneath it. It accepts 3 hydrogen bonds.", "closest_bonds": ["adsorbate In (which had bonds to 3 Cl) to surface N (which had bonds to 1 H and 3 Ti), 2.44 Å", "adsorbate In (which had bonds to 3 Cl) to surface N (which had bonds to 1 H and 3 Ti), 2.44 Å"], "energy_from_the_same_zero_eV": -1.88}], "structure": {"about": "In Å, from the slab's nearest atom, with z along the outward normal.", "cell_ang": [[10.347, 0.0, 0.0], [-5.174, 8.961, 0.0], [0.0, 0.0, 31.0]], "adsorbate": ["In 0.05 0.00 2.10", "Cl 2.28 -0.06 2.96", "Cl -1.15 -1.88 2.97", "Cl -0.96 1.99 2.98"], "nearest_atoms_of_the_slab": ["N 0.00 0.00 0.00", "H -2.07 1.94 0.89", "H 2.63 -1.42 1.00", "H -0.05 3.04 0.99", "H -2.53 -1.58 0.99", "H 2.63 1.41 0.99", "H -0.11 -3.00 1.00", "N -2.60 1.42 0.18", "N -0.03 3.00 -0.03", "N 2.58 -1.49 -0.02", "N -2.60 -1.50 -0.02", "H -3.25 0.91 0.77", "H 5.01 -0.01 1.00", "N 2.58 1.50 -0.02", "N -0.01 -2.99 -0.02", "H -2.59 -4.45 1.00", "Ti 0.85 -1.48 -1.04", "Ti 0.84 1.49 -1.04", "H -2.59 4.47 1.00", "Ti -1.69 -0.03 -1.08"]}}, "as_the_other_functionals_relaxed_it": {"rev-vdW-DF2": {"lattice_longer_by_percent": 0.1, "bond_from_its_In_to_N_ang": 2.12}, "vdW-DF2": {"lattice_longer_by_percent": 2.5, "binding": "Its In is bonded to 1 N of the surface. It accepts 5 hydrogen bonds. Within the slab 1 N–H bond opened and 1 N–H bond formed.", "bond_from_its_In_to_N_ang": 2.2}}, "orbital_levels_from_the_vacuum_eV": {"about": "An empty level within 1.2 eV of the vacuum is left out.", "r²SCAN+rVV10": {"free_adsorbate": {"highest_filled": -8.33, "lowest_empty": -3.54}}}, "runs_below": "They are those on the slab with its adsorbate, and any that ran out of memory. The references' had like inputs, and are left out with their warnings. The first steps were stopped after six on purpose, which the DFT code can call a failure.", "run_times": ["relaxations with a learned potential, and not DFT (124 atoms): 20 s on one shared H100.", "search for poses with the learned potential PET-MAD-S 1.6.0 and D3 (124 atoms): 999 s on 16 vCPUs (AMD EPYC).", "r²SCAN+rVV10 first steps from several poses in the DFT code, 3 runs (124 atoms): 862 to 1,120 s each on 8 vCPUs (AMD EPYC, Intel Xeon).", "r²SCAN+rVV10 relaxation, 6 runs (124 atoms): 92 to 435 s each on 8 vCPUs (AMD EPYC, AMD EPYC 9755).", "r²SCAN+rVV10 forces at displaced structures, for vibrations, in the DFT code (124 atoms): 3,987 s on 8 vCPUs (AMD EPYC 9755).", "run in the DFT code that needed more memory, 2 runs: 398 to 1,155 s each on 8 vCPUs (AMD EPYC, AMD EPYC 9755).", "r²SCAN+rVV10 single point (124 atoms): 954 s on 16 vCPUs (AMD EPYC 9755).", "r²SCAN+rVV10 single point, 2 runs (124 atoms): 787 to 1,205 s each on 8 vCPUs (AMD EPYC 9755, Intel Xeon).", "rev-vdW-DF2 relaxation (124 atoms): 244 s on 8 vCPUs (AMD EPYC 9755).", "rev-vdW-DF2 single point (124 atoms): 210 s on 8 vCPUs (AMD EPYC 9755).", "vdW-DF2 relaxation (124 atoms): 441 s on 8 vCPUs (AMD EPYC 9755).", "vdW-DF2 single point (124 atoms): 176 s on 16 vCPUs (AMD EPYC 9755)."]}